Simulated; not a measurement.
{"formula": "Li2CaNpF8", "space_group": "C2", "property": "magnetic ordering temperature, exchange couplings and magnons", "method": {"name": "r²SCAN+U (U = 1 eV on Np) fit to collinear orders' energies, with a classical Monte Carlo", "program": "The DFT code and UppASD 6.0.2", "known_error": "Our tests had too few crystals with such spins to give its error."}, "notes": ["These values belong to the calculated collinear order, which may well not be the real one, and another order would have others.", "The couplings are from the energies of collinear orders, with the relaxed crystal held. 10 runs were made, in cells of up to 24 atoms. The k-meshes have 36 to 48 points.", "The Curie–Weiss temperature is much rougher than an ordering temperature, and can have the wrong sign where couplings compete.", "With the same couplings, quantum spins S would have mean-field and Curie–Weiss temperatures (S + 1)/S times as large as these classical ones.", "With a U the couplings and magnons may still be too strong. Classical spins order too low, which can hide that in the temperature.", "The remaining notes are on the crystal's structure and ground state.", "The ground state's moments on neptunium are the spins alone, without the orbital moments that spin–orbit coupling brings. The real moments on neptunium, and their order, may be quite different, or they may vanish.", "An order of f orbitals can distort a crystal far more here than it really does.", "With spin–orbit coupling a gap in r²SCAN+U is usually too narrow, so it needn't be nearer the real one than the gap without.", "r²SCAN+U can choose the wrong magnetic order, or give one to a crystal that really has none."], "caution": "The crystal's structure or ground state is in some doubt; see the notes after the results.", "structure": {"cell": {"a": 7.287, "b": 10.956, "c": 5.158, "beta": 134.06}, "sites": [["Li", "2a", 0, 0, 0], ["Li", "2b", 0, 0.2338, 0.5], ["Ca", "2a", 0, 0.4923, 0], ["Np", "2b", 0, 0.7459, 0.5], ["F", "4c", 0.153, 0.9067, 0.8794], ["F", "4c", 0.1616, 0.3189, 0.3847], ["F", "4c", 0.2236, 0.5785, 0.5612], ["F", "4c", 0.2242, 0.6609, 0.0515]], "relaxed_in": "r²SCAN+U (U = 1 eV on Np)", "starting_structure": "a calculated one from the Alexandria database"}, "values": {"curie_temperature_K": null}, "ground_state": {"method": "r²SCAN+U", "program": "dft", "energy_above_hull_meV_per_atom": 0, "magnetic_order": "ferromagnetic", "kind_of_order_is_decided_in_this_method": false}, "notes_on_the_results": {"notes": ["Because of the f moments of Np, none of the figures below is given as a value.", "They are fitted to E = −Σ J e·e over pairs of unit vectors, so a positive J favours parallel spins. There are 5 couplings, out to 7.3 Å, which take in those of longer bonds. They have as many terms as there are energies, so nothing tests the fit. The spins are Np 3.0 μB, by the orders' net moments. Spin–orbit coupling is left out, and the functional describes the f moments of Np badly, so what follows may be far from the truth.", "The chief couplings in meV, each with the first atom's number of such neighbours: Np–Np +0.01 (2 at 5.16 Å), +0.01 (2 at 5.24 Å), 0.00 (4 at 6.58 Å), +0.01 (4 at 6.61 Å), 0.00 (2 at 7.29 Å).", "All of one atom's couplings add up to: Np +0.08 meV.", "In the model this order is stable against every small turn, so no spiral, canting or other order lies lower.", "In a classical Monte Carlo (UppASD) it orders at 0.25 K, against 0.32 K in mean field. The Curie–Weiss temperature is +0.32 K for these classical spins.", "Magnons, by UppASD's linear spin-wave theory without anisotropy: their band is 0.09 meV wide, and the stiffness D of ħω = Dq² is 0.33 meV Å², the geometric mean of three principal values that run from 0.20 to 0.55. That is an exchange stiffness A of 0.00 pJ/m.", "The remaining notes are on the crystal's structure and ground state.", "The magnetic order is undecided, since the lowest states are too close to rank with confidence."]}, "run_times": {"this_property": ["r²SCAN+U single point, 2 runs (24 atoms, 36 k-points, spin-polarised): 45 to 70 s each on 4 vCPUs (Intel Xeon).", "r²SCAN+U single point, 8 runs (24 atoms, spin-polarised): from 12 s (45 k-points) to 60 s (40 k-points) on 16 vCPUs, summing to 3.4 min.", "UppASD, classical Heisenberg Monte Carlo temperature scan with the model's ground state and spin waves (1 spin and 7 couplings per cell, supercells of some thousands of spins): 23 s on 16 vCPUs (AMD EPYC).", "Together these used 68 vCPU-minutes."]}}